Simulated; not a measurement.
{"formula": "Rb3AcBr6", "space_group": "P2_1/c", "property": "orbital make-up of the electronic states", "method": {"name": "r²SCAN+rVV10, with Löwdin's projections of the states", "program": "our DFT code", "known_error": "In our tests on 61 crystals, our DFT code and VASP agreed within 0.05 eV on a centre and 1 point on a share nine times in ten, but another choice of orbitals often changes a share by 10 to 60% of itself, and typically moves a centre by 0.1 eV, or by 0.3 for an early metal's d and 0.7 for a metal's p."}, "notes": ["Our DFT code projects the states on free atoms' orbitals, made orthogonal by Löwdin's method, and our own script averages over energy, so counts and shares are approximate.", "A shell's centre is the mean energy of the middle 80% of its filled states, over all its element's atoms, and its marks are the means around their 10% and 90% points. Its count includes its share of the bonds, so a formally empty shell has one too.", "Energies are from the valence-band top, and states are counted down to −12 eV, or −17 for Rb 4p, Ac 6d and Br 4p. A shell may have gaps between its marks, so its centre is a mean and needn't be a level. Weight in a distant band can pull a mark far out, and the centre too.", "The shares of the highest filled and the lowest empty state are means over any states that are degenerate with them. Those within 0.3 eV can differ, since a flatter band nearby can outweigh that state.", "The d shell of Ac is wide enough to take in part of the neighbours' states, so its weight in the filled states can be too high.", "The f shell of Ac is empty in the free atom, so its count is mixed in from other states, and its weight in the filled states depends much on the projection.", "These states are calculated without spin–orbit coupling, which would split Br 4p and Rb 4p.", "The remaining notes are on the crystal's structure and ground state.", "The gap of a halide in r²SCAN+rVV10 is typically 25 to 35% too narrow, by our tests."], "caution": "Some of these results are doubtful; see the notes after them.", "structure": {"cell": {"a": 8.035, "b": 8.856, "c": 13.506, "beta": 121.94}, "sites": [["Rb", "2a", 0, 0, 0], ["Rb", "4e", 0.2018, 0.0885, 0.7399], ["Ac", "2d", 0.5, 0, 0.5], ["Br", "4e", 0.1354, 0.1732, 0.4431], ["Br", "4e", 0.2544, 0.7136, 0.4167], ["Br", "4e", 0.4113, 0.0698, 0.2576]], "relaxed_in": "r²SCAN+rVV10", "starting_structure": "a calculated one from the Alexandria database"}, "values": {"filled_shells": {"Rb 4p": {"electrons_per_atom": 6.0, "centre_eV": -8.78, "lower_mark_eV": -8.9, "upper_mark_eV": -8.7}, "Ac 6d": {"electrons_per_atom": 1.6, "centre_eV": null, "lower_mark_eV": null, "upper_mark_eV": -0.7}, "Ac 5f": {"electrons_per_atom": 0.4, "centre_eV": -0.46, "lower_mark_eV": -0.9, "upper_mark_eV": -0.2}, "Br 4p": {"electrons_per_atom": 5.6, "centre_eV": -0.65, "lower_mark_eV": -1.4, "upper_mark_eV": -0.1}}, "shares_within_0.3_eV_of_the_valence_band_top_percent": {"Br 4p": 97, "Ac 5f": 1, "the rest": 1}, "shares_within_0.3_eV_of_the_conduction_band_bottom_percent": {"Br 4p": 2, "Ac 6d": 2, "the rest": 96}, "shares_of_the_highest_filled_state_percent": {"Br 4p": 99, "the rest": 1}, "shares_of_the_lowest_empty_state_percent": {"the rest": 99}}, "ground_state": {"method": "r²SCAN+rVV10", "program": "our DFT code", "energy_above_hull_meV_per_atom": 60, "magnetic_order": "none"}, "notes_on_the_results": {"notes": ["Part of Ac 6d lies far down, among the s bands, which pull its lower mark down to −12.9 eV, and can pull its centre too, which comes out at −2.87 eV, so neither is given as a value.", "The highest energy at which Rb 4p holds most of the states is −8.64 eV, and the next band begins 7.00 eV above that.", "The rest of the states lies in shells that aren't named, such as most elements' outer s, or in no orbital, as between the atoms. At the conduction-band bottom it is so large that the named shells are a poor description. Most metals' empty p shells aren't projected on, so their neighbours' counts and shares take in part of that weight."]}, "run_times": {"this_property": ["Our DFT code, r²SCAN+rVV10 single point with density of states (20 atoms, 3×3×3 k-mesh, 245-point k-mesh for the density of states): 2.2 min on 16 vCPUs (Intel Xeon)."]}}